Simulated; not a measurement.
{"formula": "Cr2RhWO8", "space_group": "Cmmm", "property": "relaxed structure and formation energy", "method": {"name": "r²SCAN+U (U = 1 eV on Cr and 3 eV on W)", "program": "dft", "known_error": "On oxides and halides with a U in our tests, it missed measured formation enthalpies by 0.03 eV per atom and volumes by 1% on average. Its competing phases and elements may have used any of our builds. Put on one zero, their energies agreed within 0.13 meV per atom in nine of ten, but about one magnetic run in fifty ended in another state."}, "notes": ["A learned potential took the relaxation's first steps, and DFT finished it. No distortion of lower symmetry was looked for, except any that an order of spins or orbitals brings, so the crystal may be unstable against one.", "The values with spin–orbit coupling rest on a further run, with no atom moved and the spins started along c. All the others leave it out.", "The hull is built from a list of measured and predicted phases of these elements, in the same method. Most of those were relaxed by a learned potential and then loosely by DFT, which in a few left the potential's cell as it was.", "The energies of the metals with a U, and of O₂, F₂ and Cl₂, each have a shift that is fitted to measured formation enthalpies.", "A label such as O1 counts that element's sites, in the structure's order.", "The formation energy is relative to Cr's fitted energy, fcc Rh, W's fitted energy and O₂'s fitted energy.", "Our list of phases has no other structure of this formula, so none was compared.", "Its gap is called direct or indirect in the zone of the magnetic cell, which is twice as large as the crystal's primitive cell and folds its bands.", "The formation energy isn't corrected for spin–orbit coupling.", "In our tests on oxides, the gap in r²SCAN with a U missed measured ones by 0.5 eV on average, and was about as often too wide as too narrow.", "r²SCAN+U can choose the wrong magnetic order, or give one to a crystal that really has none."], "structure": {"cell": {"a": 6.374, "b": 6.55, "c": 5.967}, "sites": [["Cr", "4k", 0, 0, 0.2453], ["Rh", "2b", 0.5, 0, 0], ["W", "2c", 0.5, 0, 0.5], ["O", "4g", 0.1947, 0, 0], ["O", "4h", 0.199, 0, 0.5], ["O", "8n", 0, 0.3022, 0.2636]], "relaxed_in": "r²SCAN+U (U = 1 eV on Cr and 3 eV on W)", "before_relaxation": {"source": "a calculated one from the Alexandria database", "space_group": "Cmmm", "cell": {"a": 6.476, "b": 6.679, "c": 6.084}, "sites": [["Cr", "4k", 0, 0, 0.2461], ["Rh", "2b", 0.5, 0, 0], ["W", "2c", 0.5, 0, 0.5], ["O", "4g", 0.1963, 0, 0], ["O", "4h", 0.1991, 0, 0.5], ["O", "8n", 0, 0.3036, 0.2625]]}}, "values": {"formation_energy_eV_per_atom": -1.977, "energy_above_hull_meV_per_atom": 23, "band_gap_eV": 0.53, "gap_is_direct": false, "least_direct_gap_eV": 0.56, "density_g_per_cm3": 6.91, "volume_Å3_per_atom": 10.38, "magnetic_order": "antiferromagnetic", "kind_of_order_is_decided_in_this_method": true, "net_moment_μB_per_formula_unit": 0.0, "band_gap_with_spin_orbit_eV": 0.53, "dimensions_of_bonding": 3, "is_polar": false, "nearest_neighbours_Å": {"Cr–O": 1.92, "W–O": 1.92, "Rh–O": 1.95}, "neighbours": {"Cr": "6 O (2 at 1.92 and 4 at 1.98 Å) [CrO₆ octahedron, angles 80 to 100°]", "Rh": "6 O (2 at 1.95 and 4 at 2.04 Å) [RhO₆ octahedron, angles 79 to 101°]", "W": "6 O at 1.92 Å [WO₆ octahedron, angles 85 to 95°]", "O1": "2 Cr at 1.92 Å and 1 Rh at 1.95 Å", "O2": "1 W at 1.92 Å and 2 Cr at 1.98 Å", "O3": "1 W at 1.92 Å, 1 Cr at 1.98 Å and 1 Rh at 2.04 Å"}, "shortest_distances_of_other_pairs_Å": {"Cr–Cr": 2.93, "Rh–W": 2.98, "Cr–Rh": 3.51, "Cr–W": 3.53}, "lowest_mixture_of_other_formulas": [{"formula": "Cr2WO6", "space_group": "P4_2/mnm", "share_of_atoms": 0.75, "formation_energy_eV_per_atom": -2.315, "structure_is_from": "the Materials Project"}, {"formula": "RhO2", "space_group": "P4_2/mnm", "share_of_atoms": 0.25, "formation_energy_eV_per_atom": -1.055, "structure_is_from": "the Materials Project"}], "energy_above_that_mixture_meV_per_atom": 23}, "notes_on_the_results": {"notes": ["Through its 6 O, Cr shares edges with 2 Cr, and corners with 4 Rh and 4 W. Through its 6 O, Rh shares edges with 2 W, and corners with 8 Cr. Through its 6 O, W shares edges with 2 Rh, and corners with 8 Cr.", "Occupations of the d shells' natural orbitals, out of 1 for each spin, with U = 1 eV on Cr and 3 eV on W: Cr, majority 0.98, 0.94, 0.92, 0.33, 0.31 and minority 0.26, 0.23, 0.11, 0.10, 0.08; W, majority 0.40, 0.39, 0.36 × 2, 0.26 and minority 0.40, 0.39, 0.38, 0.33, 0.25."]}, "run_times": {"relaxation_and_ground_state": ["The learned potential PET-OMat, first guess at the structure, which DFT may not use (12 atoms): 9 s on 4 vCPUs (AMD EPYC).", "r²SCAN+U single point, 11 runs: from 10 s (12 atoms, 150 k-points, light settings) to 25 s (12 atoms, 288 k-points, spin-polarised) on 4 vCPUs (AMD EPYC), summing to 3.1 min.", "r²SCAN+U single point, 12 runs (24 atoms, spin-polarised): from 11 s (96 k-points, light settings) to 23 s (144 k-points) on 16 vCPUs (AMD EPYC), summing to 3.3 min.", "r²SCAN+U search for the lowest filling of the orbitals (12 atoms, 32 k-points, spin-polarised, light settings): 9 s on 4 vCPUs (AMD EPYC).", "r²SCAN+U relaxation, 4 runs (spin-polarised): from 13 s (12 atoms, 150 k-points, 6 steps) to 25 s (24 atoms, 100 k-points, 6 steps) on 16 vCPUs (AMD EPYC), summing to 79 s.", "r²SCAN+U single point with band energies, 3 runs (24 atoms, spin-polarised): from 11 s (54 k-points, bands at 12 k-points) to 27 s (144 k-points, bands at 92 k-points) on 16 vCPUs (AMD EPYC), summing to 56 s.", "r²SCAN+U+SOC single point with band energies (24 atoms, 54 k-points, bands at 12 k-points): 1.9 min on 16 vCPUs (AMD EPYC).", "Together these used 2.2 vCPU-hours."]}}